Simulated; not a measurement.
{"formula": "ZrCl3", "space_group": "C2/m", "property": "one free layer's structure and bands, and the energy to peel it off the crystal", "method": {"name": "r²SCAN+rVV10, with HSE06 for the gap that is marked so", "program": "dft", "known_error": "In our tests its exfoliation energies lay within the wide scatter of measurements for three crystals and 35% under the one measurement for a fourth, the gaps of 11 monolayers were on average a fifth narrower than tunnelling spectra give on a substrate (which itself narrows them), and the ionisation energies of three dichalcogenides were within 0.15 eV of the usual values on a substrate, so that with the narrow gaps their affinities came out 0.4 to 0.6 eV too large, while wide-gap BN's ionisation energy was 1.5 eV too small. Those tests were all without HSE06."}, "notes": ["Here k is in the reciprocal vectors of the layer's cell.", "The layer's values leave out spin–orbit coupling.", "The shortest contact between the crystal's layers is Cl–Cl.", "The layer was relaxed with about 14 Å of vacuum between its images, keeping its symmetry, and wasn't tested for distortions or unstable vibrations. Its cell is converged to about 0.3% by its stress, with any steps made between relaxations in fixed cells.", "The space group and the ground state are the bulk crystal's, as are the sizes of the errors in the later notes, though their warnings about the method hold for the layer too."], "caution": "Some of these results are doubtful; see the notes after them.", "structure": {"free_layer": {"layer_group_in_its_standard_setting": "c2/m11", "cell": {"a": 6.175, "b": 6.175, "gamma": 118.09}, "columns": ["element", "x", "y", "height_Å"], "atoms": [["Zr", 0.3572, 0.6428, 0.0], ["Zr", 0.6428, 0.3572, 0.0], ["Cl", 0.6655, 0.6655, -1.683], ["Cl", 0.0069, 0.3536, -1.414], ["Cl", 0.3536, 0.0069, -1.414], ["Cl", 0.6464, 0.9931, 1.414], ["Cl", 0.9931, 0.6464, 1.414], ["Cl", 0.3345, 0.3345, 1.683]], "relaxed_in": "r²SCAN+rVV10"}, "bulk_crystal": {"cell": {"a": 6.303, "b": 10.613, "c": 6.071, "beta": 90.25}, "sites": [["Zr", "4g", 0, 0.1426, 0], ["Cl", "4i", 0.1731, 0, 0.7286], ["Cl", "8j", 0.1783, 0.3266, 0.7655]], "relaxed_in": "r²SCAN+rVV10", "starting_structure": "a calculated one from the Materials Project"}}, "values": {"exfoliation_energy_meV_per_Å2": 12.1, "exfoliation_energy_meV_per_atom": 50, "layer_band_gap_eV": 0.64, "layer_gap_is_direct": false, "layer_least_direct_gap_eV": 0.79, "layer_valence_top_at": "Γ", "layer_conduction_bottom_at": "k = (0.5, 0)", "layer_band_gap_hse06_eV": 1.36, "layer_ionisation_energy_eV": 4.98, "layer_electron_affinity_eV": 4.33, "layer_magnetic_order": "none", "layer_thickness_between_outermost_nuclei_Å": 3.37, "layer_strain_when_freed_percent": {"least": -0.2, "greatest": 0.8}, "layer_spacing_in_the_crystal_Å": 6.07, "shortest_contact_between_layers_Å": 3.52}, "ground_state": {"method": "r²SCAN+rVV10", "program": "dft", "energy_above_hull_meV_per_atom": 4, "magnetic_order": "none", "kind_of_order_is_decided_in_this_method": false}, "notes_on_the_results": {"notes": ["Where the edges lie is less sure than the gap, since other valleys may come close.", "In HSE06, by the DFT code, at the same positions and without spin–orbit coupling, the layer's gap is 1.36 eV, indirect by 0.16 eV. The crystal's gap in HSE06 is 1.27 eV.", "The remaining notes are on the crystal's structure and ground state.", "The crystal's relaxation began in space group P-31m with 8 atoms in the primitive cell, and didn't keep that symmetry.", "A rougher run with a net moment of 1 μB held in the primitive cell lay 6.8 meV per atom lower, so a state with moments probably lies lower.", "At its size, the gap in r²SCAN+rVV10 is typically 20 to 40% too narrow, by our tests, and can be under half the real one."]}, "run_times": {"this_property": ["r²SCAN+rVV10 single point, 5 runs (8 atoms): from 8 s (25 k-points, cell with vacuum) to 10 s (150 k-points) on 4 vCPUs (AMD EPYC), summing to 43 s.", "r²SCAN+rVV10 single point, 4 runs (8 atoms, 150 k-points): 5 to 7 s each on 16 vCPUs (AMD EPYC), summing to 24 s.", "r²SCAN+rVV10 relaxation in a fixed cell, 4 runs (8 atoms, 25 k-points, cell with vacuum): from 6 s (4 steps) to 8 s (5 steps) on 16 vCPUs (AMD EPYC), summing to 28 s.", "r²SCAN+rVV10 single point with band energies, 3 runs (8 atoms, 25 k-points, cell with vacuum): from 9 s (bands at 51 k-points) to 13 s (bands at 107 k-points) on 16 vCPUs (AMD EPYC), summing to 34 s.", "HSE06 single point with band energies (8 atoms, 30 k-points, bands at 4 k-points): 16 s on 32 vCPUs (AMD EPYC).", "HSE06 single point with band energies (8 atoms, 81 k-points, bands at 4 k-points): 13 s on 16 vCPUs (AMD EPYC).", "Together these used 38 vCPU-minutes."]}}